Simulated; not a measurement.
{"what": "the C 1s and Si 2p XPS lines at a defect", "defect": "a dangling bond on C, backed by three Si", "place": "0.8 Å into the 4H-SiC from interface 1, 4H-SiC(11-20) under nitrided SiO₂", "stack": "nitrided SiO₂ on 4H-SiC(11-20)", "series": ["XPS lines: the dangling bonds of one stack, in a stack of nitrided SiO₂ on 4H-SiC(11-20)"], "model": "The clean cell has 251 atoms and is 10.7 × 10.1 Å in the plane. It repeats 15 Å of 4H-SiC and 12 Å of amorphous SiO₂, with no vacuum. In the plane the 4H-SiC has r²SCAN's lattice constant (a = 3.078 Å). The film is one small, fully bonded network of about 2.3 g/cm³, which stands in for the glass. Each face has seven Si–O and one C–Si bonds to the film, with six threefold N atoms in place of C. The cell is one of 48 networks that were annealed by switching bonds under a model of springs, with four H atoms on chosen sorts of site. The learned potential PET-MAD relaxed the lowest, and r²SCAN chose among eight for a low energy, a clean gap, a small field in the channel and a usual density. The cell was aged until 47 anneals and pushes with PET-MAD proposed nothing that r²SCAN put 0.01 eV lower. r²SCAN then relaxed its atoms and its period. A real interface has many local structures, and this is only one.", "method": "XPS binding energies by ΔSCF in VASP 6.6.1, with plane waves to 420 eV and PAW potentials, in the screened hybrid HSE06, the meta-GGA r²SCAN and the GGA PBEsol, each self-consistent. A binding energy is the total energy with one core electron taken from one atom, less the ground state's, with the atoms held. The valence electrons relax about the hole. The hole is spherical and has no spin, and the other core electrons are frozen, so there are no multiplets, spin–orbit splittings, satellites or widths. The structures were relaxed beforehand in our DFT code's HSE06. The runs have the one k-point (¼, ¼, ¼). The electron leaves the cell, and the hole's periodic images are removed by this study's own solution of Komsa and Pasquarello's model, with the layers' calculated optical permittivities. That leaves a lone hole at its nearest interface, with the thick layer on each side going on for ever, and with any layer of under 8.5 Å between them as it is. No layer has free carriers. The defect has the lowest form that a search found near its site, from starts that were built by rule or proposed by learned potentials. It's named as it was built, and its bonds show what it became. Only a few of the added and near atoms have a hole. Most near ones were picked for a bond to an added atom or for the largest change of their potential in our DFT code, so they aren't typical. Each charge has the spin that a search for lower electronic states found in our DFT code, and keeps it with the hole. Of the charges that stayed at the defect, those given are up to three that HSE06 has lowest as the Fermi level crosses the gap of 4H-SiC, with the one at its top, and the neutral one of a bare O vacancy. None under −4 was tried, and those over +4 only for some impurities and added protons. The defect's own images are removed by that model too, with static permittivities, and its cell is lined up with the clean stack at the far atoms. The PAW files are C, H, N, O and Si_GW. VASP's warning from BRMIX comes once, as a charged cell's run starts from neutral atoms' densities, and is harmless there. Where mixing didn't settle, a run went on by direct minimisation, and any error from FEXCP is that first try's.", "known_errors": "Against measurements, this study's HSE06 values (r²SCAN's at metals) were off on average by 0.32 eV (28.4%) in 55 shifts of atoms at interfaces or defects (with the right sign in 50 of the 51 of 0.3 eV or more), 0.33 eV (12.1%) in 16 shifts between layers (with the right sign in 16 of the 16 of 0.3 eV or more) and 0.42 eV (42% of a typical shift of 1 eV) in 38 lines counted from another element's or from a metal's Fermi level. Our marks are 25% with nine right signs in ten for each of the first two groups, and 0.5 eV for the third. By those, the first misses. Without GeO₂'s values, whose miss led us to change Ge's PAW file, the first group was 0.29 eV (26.6%) off, and the first misses. 49 more measured values have no calculated one. A measured peak's assignment to a bonding is itself often inferred, and some were measured on another shell, as Ga's and Ge's 3d. Of the shifts in the first two groups, Si's 36 were 0.20 eV (10.8%) off. As a test of the frozen core, HSE06's shifts between gas molecules were set against all-electron ΔSCF in PySCF: C 1s was, on average over 6 shifts, 0.09 eV (2%) off, mostly too large; Si 2p was, on average over 5 shifts, 0.26 eV (12%) too large. In r²SCAN, a cell of twice the area moved six shifts in three clean stacks by up to 0.04 eV (4% of a shift of 1 eV), and a 4 × 4 mesh of k-points by up to 0.01. A shift between two layers includes this model's interface dipole. Its error can only be judged from the band offsets, which have the functional's own error too. Over this study's defects the size checks average 0.02, 0.03 and 0.07 eV at charges 0, ±1 and ±2 (about 9, 3 and 6% of the initial-state changes), though far-reaching forms have none. At ±3 and ±4, where few have one, the correction for the defect's images averages 0.4 eV (25%). No higher charge has one, so those are the least sure. ", "notes": ["An unpaired electron splits the lines of the atoms that it lies on, and the values are of the mean.", "No value is given where it wasn't run, as r²SCAN's hole had drawn electrons into an empty level. That is so in HSE06 for C154 in charge 0.", "No value is given where the hole pulls an empty level under the filled ones, and draws electrons into it, which sudden photoemission need not do. That is so in r²SCAN and PBEsol for C154 in charge 0, and in PBEsol for Si155 in charge 0."], "conventions": "A shift is positive where the binding energy is higher, and counts from a layer's mean line in the clean stack: C 1s and Si 2p from that of the 4H-SiC. A mean line is that of the layer's regular inner atoms, with their mean initial state and the mean screening of up to three of them. A shift's initial-state part is that of the core's Kohn–Sham level in the ground state, and its final-state part is the rest, which comes from how the hole is screened. Each binding energy is calculated as a difference from the same line in a gas, and put on an absolute scale by the measured C 1s at 290.91 eV in CH₄ (as given in Huang, J. Chem. Theory Comput., 20, 7990, 2024) and Si 2p at 107.3 eV in SiH₄ (as given in Ozaki, arXiv:1607.05544, 2016). A shift uses no measured value. The valence edge of 4H-SiC is its bulk's, at the layer's middle in the clean stack, in each functional's own bands, and a crystal's includes spin–orbit coupling. Its distance from this cell's last filled level is our DFT code's, with r²SCAN's for PBEsol. A measurement from the Fermi level is higher by that level's height over the edge. An IAO charge is an atom's charge in our DFT code's intrinsic atomic orbitals, in HSE06, without the hole. Atoms keep their numbers in the clean stack. A depth counts from the plane that divides two layers, which an interface's own atoms can lie on either side of. Both interfaces are 4H-SiC(11-20) under nitrided SiO₂. Added atoms follow the last. A change is an atom's binding energy with the defect, less its own in the clean stack. Places in Å count from the defect's centre, with z across the layers. A size check is what a cell of twice the area, relaxed again, would add to a line's initial-state part, going by the potential at that atom in our DFT code's HSE06. The values don't include it.", "mean_lines_of_the_clean_stack": [{"line": "Si 2p", "layer": "4H-SiC", "inner_atoms": 48, "of_which_a_hole_counts_in_the_mean": 1, "shift_eV": "the zero", "Si 2p binding energy from the valence edge of 4H-SiC, eV": {"HSE06": 99.26, "r²SCAN": 99.61, "PBEsol": 99.83}, "standard_deviation_of_their_initial_state_shifts_in_PBEsol_eV": 0.07, "slope_of_the_layer's_initial_state_shifts_along_z_in_PBEsol_eV_per_nm": 0.0, "part of the line that is screening by the other layers, in the continuum model, eV": 0.04}, {"line": "C 1s", "layer": "4H-SiC", "inner_atoms": 48, "of_which_a_hole_counts_in_the_mean": 1, "shift_eV": "the zero", "C 1s binding energy from the valence edge of 4H-SiC, eV": {"HSE06": 281.51, "r²SCAN": 281.8, "PBEsol": 282.26}, "standard_deviation_of_their_initial_state_shifts_in_PBEsol_eV": 0.06, "slope_of_the_layer's_initial_state_shifts_along_z_in_PBEsol_eV_per_nm": 0.0, "part of the line that is screening by the other layers, in the continuum model, eV": 0.04}, {"line": "Si 2p", "layer": "amorphous SiO₂", "inner_atoms": 16, "of_which_a_hole_counts_in_the_mean": 3, "shift_eV": {"HSE06": 2.8, "r²SCAN": 2.86, "PBEsol": 2.62}, "Si 2p binding energy from the valence edge of 4H-SiC, eV": {"HSE06": 102.06, "r²SCAN": 102.47, "PBEsol": 102.45}, "standard_deviation_of_their_initial_state_shifts_in_PBEsol_eV": 0.14, "slope_of_the_layer's_initial_state_shifts_along_z_in_PBEsol_eV_per_nm": 0.04, "part of the line that is screening by the other layers, in the continuum model, eV": -0.16}], "the_same_atoms_in_the_clean_stack": [{"atom": "C154", "place": "0.7 Å into the 4H-SiC from interface 1", "bonds_angstrom": {"H161": 1.097, "Si155": 1.866, "Si153": 1.866, "Si135": 1.867}, "iao_charge": -1.05, "C 1s shift, eV": {"HSE06": 0.44, "r²SCAN": 0.48, "PBEsol": 0.39}, "parts_of_PBEsol's_shift_eV": {"initial_state": -0.1, "final_state": 0.49}}, {"atom": "Si155", "place": "0.8 Å into the 4H-SiC from interface 1", "bonds_angstrom": {"O198": 1.607, "N156": 1.77, "C154": 1.866, "C142": 1.868}, "iao_charge": 1.39, "Si 2p shift, eV": {"HSE06": 0.89, "r²SCAN": 0.92, "PBEsol": 0.82}, "parts_of_PBEsol's_shift_eV": {"initial_state": 0.36, "final_state": 0.46}}], "with_the_defect": [{"charge": "0", "net_spin_moment_mu_B": 1, "hirshfeld_spins_in_dft's_HSE06": {"C154": 0.61}, "Fermi levels at which our DFT code's HSE06 has it lowest of the charges that stayed at the defect, in eV over the valence edge of 4H-SiC where that layer comes nearest, in a gap of 3.13 eV": [0.0, 1.61], "place": "0.8 Å into the 4H-SiC from interface 1", "atoms_with_a_hole": [{"atom": "C154", "which": "0.0 Å from the defect's centre", "place": "0.8 Å into the 4H-SiC from interface 1", "bonds_angstrom": {"Si135": 1.838, "Si155": 1.842, "Si153": 1.844}, "bond_angles_degrees": [110, 113, 121], "iao_charge": -0.87, "size_check_eV": 0.0}, {"atom": "Si155", "which": "1.8 Å from the defect's centre", "place": "0.8 Å into the 4H-SiC from interface 1", "bonds_angstrom": {"O198": 1.604, "N156": 1.762, "C154": 1.842, "C142": 1.876}, "iao_charge": 1.39, "Si 2p shift, eV": {"HSE06": 0.86, "r²SCAN": 0.85}, "change_eV": {"HSE06": -0.03, "r²SCAN": -0.07}, "size_check_eV": 0.0}], "near_atoms_angstrom": {"C154": [0.0, 0.0, 0.0], "Si135": [-1.02, 0.7, -1.36], "Si155": [1.64, 0.83, 0.03], "Si153": [-0.14, -1.83, 0.13], "O222": [0.44, -2.31, 1.57], "C122": [-0.11, 0.05, -2.9], "C132": [0.84, -2.48, -1.33], "C142": [2.59, 0.05, -1.4], "O198": [2.62, 0.48, 1.25], "N156": [1.5, 2.58, -0.1], "C134": [-2.77, 0.03, -1.27], "N146": [-1.71, -2.54, -0.12], "C136": [-1.06, 2.58, -1.31], "Si149": [-0.08, 3.3, 0.12], "Si121": [-0.09, -1.85, -2.9], "O215": [-0.57, 2.96, 1.65], "Si123": [1.68, 0.68, -2.93]}, "PBEsol's initial-state changes of the near atoms' lines, with no hole, eV": {"C154 1s": 0.43, "Si135 2p": -0.07, "Si155 2p": -0.06, "Si153 2p": -0.05, "O222 1s": -0.02, "C122 1s": 0.07, "C132 1s": 0.06, "C142 1s": 0.07, "O198 1s": -0.03, "N156 1s": -0.01, "C134 1s": 0.01, "N146 1s": -0.01, "C136 1s": 0.02, "Si149 2p": -0.01, "Si121 2p": 0.01, "O215 1s": -0.06, "Si123 2p": 0.01}}, {"charge": "−1", "net_spin_moment_mu_B": 0, "Fermi levels at which our DFT code's HSE06 has it lowest of the charges that stayed at the defect, in eV over the valence edge of 4H-SiC where that layer comes nearest, in a gap of 3.13 eV": [1.62, 3.13], "place": "0.7 Å into the 4H-SiC from interface 1", "atoms_with_a_hole": [{"atom": "C154", "which": "0.0 Å from the defect's centre", "place": "0.7 Å into the 4H-SiC from interface 1", "bonds_angstrom": {"Si155": 1.784, "Si135": 1.786, "Si153": 1.79}, "bond_angles_degrees": [106, 110, 116], "iao_charge": -1.25, "C 1s shift, eV": {"HSE06": -2.07, "r²SCAN": -2.01, "PBEsol": -1.89}, "parts_of_PBEsol's_shift_eV": {"initial_state": -1.95, "final_state": 0.06}, "change_eV": {"HSE06": -2.51, "r²SCAN": -2.49, "PBEsol": -2.28}, "parts_of_PBEsol's_change_eV": {"initial_state": -1.85, "final_state": -0.43}, "size_check_eV": 0.02}, {"atom": "Si155", "which": "1.8 Å from the defect's centre", "place": "0.8 Å into the 4H-SiC from interface 1", "bonds_angstrom": {"O198": 1.626, "C154": 1.784, "N156": 1.795, "C142": 1.906}, "iao_charge": 1.36, "Si 2p shift, eV": {"HSE06": -0.21, "r²SCAN": -0.17, "PBEsol": -0.19}, "parts_of_PBEsol's_shift_eV": {"initial_state": -0.58, "final_state": 0.39}, "change_eV": {"HSE06": -1.1, "r²SCAN": -1.09, "PBEsol": -1.01}, "parts_of_PBEsol's_change_eV": {"initial_state": -0.95, "final_state": -0.06}, "size_check_eV": 0.0}], "near_atoms_angstrom": {"C154": [0.0, 0.0, 0.0], "Si155": [1.63, 0.73, -0.09], "Si135": [-0.91, 0.62, -1.41], "Si153": [-0.06, -1.79, 0.02], "O222": [0.55, -2.38, 1.42], "O198": [2.69, 0.43, 1.1], "N156": [1.57, 2.52, -0.21], "C122": [-0.04, 0.0, -3.03], "C134": [-2.69, -0.02, -1.4], "C132": [0.91, -2.53, -1.45], "C142": [2.66, 0.0, -1.51], "N146": [-1.62, -2.59, -0.24], "C136": [-0.98, 2.52, -1.44], "Si149": [-0.01, 3.24, 0.0], "O215": [-0.53, 2.95, 1.53], "Si121": [-0.01, -1.89, -3.0], "O195": [1.49, -0.57, 3.17]}, "PBEsol's initial-state changes of the near atoms' lines, with no hole, eV": {"C154 1s": -1.85, "Si155 2p": -0.95, "Si135 2p": -0.9, "Si153 2p": -0.9, "O222 1s": -0.64, "O198 1s": -0.63, "N156 1s": -0.61, "C122 1s": -0.65, "C134 1s": -0.55, "C132 1s": -0.6, "C142 1s": -0.61, "N146 1s": -0.56, "C136 1s": -0.58, "Si149 2p": -0.52, "O215 1s": -0.56, "Si121 2p": -0.48, "O195 1s": -0.55}}], "agreement_of_the_functionals_on_the_changes": {"margin": 0.1, "all methods": {"on_each_atom's_sign": {"agree": 2, "disagree": 0, "too_close_to_tell": 1}, "on_each_pair's_order": {"agree": 3, "disagree": 0}}, "r²SCAN against HSE06": {"on_each_atom's_sign": {"agree": 2, "disagree": 0, "too_close_to_tell": 1}, "on_each_pair's_order": {"agree": 3, "disagree": 0}, "mean_difference": -0.00333, "mean_absolute_difference_as_percent_of_the_mean_size": 1.9, "mean_absolute_difference_in_changes_between_atoms_as_percent_of_their_mean_size": 2.4}, "PBEsol against HSE06": {"on_each_atom's_sign": {"agree": 2, "disagree": 0}, "on_each_pair's_order": {"agree": 1, "disagree": 0}, "mean_difference": 0.16, "mean_absolute_difference_as_percent_of_the_mean_size": 8.9, "mean_absolute_difference_in_changes_between_atoms_as_percent_of_their_mean_size": 9.9}}, "median minutes for one hole on 32 CPUs, with each functional starting from the last one's orbitals": {"PBEsol": 3.0, "r²SCAN": 3.4, "HSE06": 13.7}, "run_times": ["single points of the ground state in VASP, in PBEsol, then r²SCAN, then HSE06, 3 runs (250 to 251 atoms): 1,171 to 3,942 s each on 32 vCPUs (AMD EPYC).", "single points with a core hole in VASP, in PBEsol, then r²SCAN, then HSE06, 10 runs (250 to 251 atoms): 838 to 1,758 s each on 32 vCPUs (AMD EPYC).", "single points with a core hole in VASP, in PBEsol, then r²SCAN (250 atoms): 794 s on 32 vCPUs (AMD EPYC)."]}